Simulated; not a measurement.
{"formula": "NiPuBr6", "space_group": "C2/m", "property": "effective masses", "method": {"name": "r²SCAN+U+rVV10 without spin–orbit coupling or phonons, as the bare bands' conductivity masses, averaged over each edge's carriers at 300 K", "program": "The DFT code and BoltzTraP2 26.3.1"}, "notes": ["A carrier's mass is the harmonic mean over directions.", "The distance to the next band is the least at one k-point, among the states within 0.1 eV of the edge.", "The masses are averaged over magnetic domains.", "The moments are held in their order, which a real crystal may have lost at 300 K. Another order, even of nearly the same energy, can halve or double a heavy mass.", "Values are capped at 50 mₑ. A heavier mass is only rough, and the interpolation's noise can make it far too light.", "These masses can depend strongly on the U, and with the same U two codes differed by a quarter in one of our tests. Real carriers in such a crystal may hop as small polarons, which are left out.", "In reality an actinide's 5f bands are much changed by spin–orbit coupling and by correlation, which are left out, so the figures for any edge that is made of them are only a rough guide.", "The remaining notes are on the crystal's structure and ground state.", "A partly filled 5f shell has several states in r²SCAN, and a calculation can end in one that is up to 0.1 eV per atom above the lowest, with another gap and another ranking of the magnetic orders.", "r²SCAN puts the filled 5f levels of plutonium too high and the empty ones too low, so the real gap may be much wider than r²SCAN's, as it was by 1.5 to 2 eV in our tests of three dioxides.", "r²SCAN+U+rVV10 can choose the wrong magnetic order, or give one to a crystal that really has none."], "caution": "Some of these results are doubtful; see the notes after them.", "structure": {"cell": {"a": 6.613, "b": 11.475, "c": 6.584, "beta": 108.13}, "sites": [["Ni", "2a", 0, 0, 0], ["Pu", "2d", 0, 0.5, 0.5], ["Br", "4i", 0.2489, 0, 0.7587], ["Br", "8j", 0.2256, 0.1585, 0.2331]], "relaxed_in": "r²SCAN+U+rVV10 (U = 2.4 eV on Ni)", "starting_structure": "a calculated one from the Alexandria database"}, "values": {"electron_mass_mₑ": 17, "electron_masses_by_direction_mₑ": {"at 3° from [10−1]": 6.3, "at 3° from [101]": "over 50", "along b": "over 50"}, "electron_mass_within_layers_mₑ": 11, "electron_density_of_states_mass_mₑ": 14, "effective_density_of_conduction_states_at_300_K_per_cm3": 1.4e+21, "distance_to_the_next_conduction_band_of_its_spin_eV": 0.16, "hole_mass_mₑ": 3.2, "hole_masses_by_direction_mₑ": {"at 7° from [10−1]": 1.5, "at 7° from [101]": 6.3, "along b": 9.1}, "hole_mass_within_layers_mₑ": 2.4, "hole_density_of_states_mass_mₑ": 4.5, "effective_density_of_valence_states_at_300_K_per_cm3": 2.4e+20, "distance_to_the_next_valence_band_of_its_spin_eV": 0.0}, "ground_state": {"method": "r²SCAN+U+rVV10", "program": "dft", "energy_above_hull_meV_per_atom": 61, "magnetic_order": "antiferromagnetic"}, "notes_on_the_results": {"notes": ["Electrons: 6.32 mₑ at 3° from [10−1], 60 at 3° from [101] and 190 along b, with a harmonic mean of 16.7. Within the layers the mass runs from 6.32 mₑ at 3° from [10−1] to 60 at 3° from [101], with a harmonic mean of 11.4, or 11.2 with the heavier counted as 50. Their density-of-states mass, with all bands and valleys, is 14.3 mₑ. At the edge's own wavevector, the next band of its spin lies 0.32 eV higher. Among the states within 0.1 eV of the edge, that vertical distance falls to about 0.16 eV.", "The gap of these bands, 0.88 eV, is well under HSE06's, 1.85, so their edges may be other states than the real ones, or have other shapes.", "The magnetic cell is twice as large as the crystal's primitive cell. That folds the bands, so the next band can be the same one, brought from another wavevector.", "The remaining notes are on the crystal's structure and ground state.", "The ground state's moments on plutonium are the spins alone, without the orbital moments that spin–orbit coupling brings. The real moments on plutonium, and their order, may be quite different, or they may vanish."], "on_the_method": {"known_error": "We have no test on magnets or on bands as narrow as its electrons' and holes', whose masses depend strongly on the functional and the U, and whose real carriers often hop as small polarons."}}, "run_times": {"this_property": ["r²SCAN+U+rVV10 single point with band energies, 5 runs (16 atoms, 90 k-points, spin-polarised): from 50 s (bands at 62 k-points) to 6.7 min (bands at 268 k-points) on 16 vCPUs, summing to 21 min.", "BoltzTraP2, band interpolation and Boltzmann transport (16 atoms, 24 bands, 583 irreducible k-points): 9 s on 4 vCPUs (AMD EPYC).", "Together these used 5.7 vCPU-hours."]}}